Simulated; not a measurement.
{"formula": "Ag2InAsTe4", "space_group": "I-4", "property": "relaxed structure and formation energy", "method": {"name": "r²SCAN+rVV10", "program": "dft"}, "notes": ["A learned potential took the relaxation's first steps, and DFT finished it. No distortion of lower symmetry was looked for, except any that an order of spins or orbitals brings, so the crystal may be unstable against one.", "The values with spin–orbit coupling rest on a further run, with no atom moved. All the others leave it out.", "The hull is built from a list of measured and predicted phases of these elements, in the same method. Most of those were relaxed by a learned potential and then loosely by DFT, which in a few left the potential's cell as it was.", "In our tests the cohesive energies of 22 transition metals missed by 0.4 eV per atom on average, and a compound carries its elements' errors in proportion.", "A label such as Ag1 counts that element's sites, in the structure's order.", "The formation energy is relative to fcc Ag, fcc In, grey As and trigonal Te.", "Our list of phases has no other structure of this formula, so none was compared.", "r²SCAN+rVV10 puts Cu's and Ag's filled d levels too high, so such a compound's gap is typically 0.6 to 1.1 eV too narrow, and can close."], "caution": "Some of these results are doubtful; see the notes after them.", "structure": {"cell": {"a": 6.487, "c": 12.683}, "sites": [["Ag", "2a", 0, 0, 0], ["Ag", "2c", 0, 0.5, 0.25], ["In", "2b", 0, 0, 0.5], ["As", "2d", 0, 0.5, 0.75], ["Te", "8g", 0.2457, 0.2498, 0.1255]], "relaxed_in": "r²SCAN+rVV10", "before_relaxation": {"source": "a calculated one from the Alexandria database", "space_group": "I-4", "cell": {"a": 6.575, "c": 12.891}, "sites": [["Ag", "2a", 0, 0, 0], ["Ag", "2c", 0, 0.5, 0.25], ["In", "2b", 0, 0, 0.5], ["As", "2d", 0, 0.5, 0.75], ["Te", "8g", 0.2462, 0.2489, 0.126]]}}, "values": {"formation_energy_eV_per_atom": -0.07, "energy_above_hull_meV_per_atom": 110, "cohesive_energy_eV_per_atom": 2.83, "band_gap_eV": 0.71, "gap_is_direct": false, "least_direct_gap_eV": 0.96, "density_g_per_cm3": 5.7, "volume_Å3_per_atom": 33.36, "magnetic_order": "none", "formation_energy_with_spin_orbit_eV_per_atom": -0.065, "band_gap_with_spin_orbit_eV": 0.63, "least_direct_gap_with_spin_orbit_eV": 0.9, "dimensions_of_bonding": 3, "is_polar": false, "nearest_neighbours_Å": {"Ag–Te": 2.77, "As–Te": 2.8, "In–Te": 2.81}, "neighbours": {"Ag1": "4 Te at 2.77 Å [AgTe₄ tetrahedron]", "Ag2": "4 Te at 2.77 Å [AgTe₄ tetrahedron]", "In": "4 Te at 2.81 Å [InTe₄ tetrahedron]", "As": "4 Te at 2.80 Å", "Te": "2 Ag at 2.77 Å, 1 As at 2.80 Å and 1 In at 2.81 Å"}, "lowest_mixture_of_other_formulas": [{"formula": "AgInTe2", "space_group": "I-42d", "share_of_atoms": 0.5, "formation_energy_eV_per_atom": -0.325, "structure_is_from": "the Materials Project"}, {"formula": "As2Te3", "space_group": "C2/m", "share_of_atoms": 0.312, "formation_energy_eV_per_atom": -0.007, "structure_is_from": "the Materials Project"}, {"formula": "Ag2Te", "space_group": "P2_1/c", "share_of_atoms": 0.188, "formation_energy_eV_per_atom": -0.081, "structure_is_from": "the Materials Project"}], "energy_above_that_mixture_meV_per_atom": 110}, "notes_on_the_results": {"notes": ["In a separate calculation of its elastic constants at 0 K, a strain lowered the structure's energy, so it came out mechanically unstable. These values are for it undistorted.", "No moments survive from a start with parallel spins.", "The band gap is indirect, from a point near k = (0.31, 0.05, 0) to the zone-boundary point k = (0.5, 0.5, 0). The least direct gap lies at a point near k = (0, 0, 0.33). Here k is in the reciprocal axes of the conventional cell."], "on_the_method": {"known_error": "On compounds with a large volume per atom in our tests, it missed measured formation enthalpies by 0.06 eV per atom and volumes by 1.7% on average. Its competing phases and elements may have used any of our builds. Put on one zero, their energies agreed within 0.13 meV per atom in nine of ten, but about one magnetic run in fifty ended in another state."}}, "run_times": {"relaxation_and_ground_state": ["The learned potential PET-MAD, first guess at the structure, which DFT may not use (8 atoms): 12 s on 4 vCPUs (AMD EPYC).", "r²SCAN+rVV10 single point, 3 runs (8 atoms): from 12 s (32 k-points, spin-polarised) to 17 s (128 k-points) on 4 vCPUs (AMD EPYC), summing to 42 s.", "r²SCAN+rVV10 relaxation (8 atoms, 75 k-points, 5 steps): 11 s on 16 vCPUs (AMD EPYC).", "r²SCAN+rVV10 single point with band energies (8 atoms, 5×5×5 k-mesh, bands at 81 k-points): 11 s on 16 vCPUs (AMD EPYC).", "r²SCAN+rVV10 single point with band energies, 2 runs (8 atoms, 5×5×5 k-mesh): 22 s (bands at 15 k-points) and 31 s (bands at 21 k-points) on 4 vCPUs.", "r²SCAN+rVV10+SOC single point with band energies (8 atoms, 4×4×4 k-mesh, bands at 10 k-points): 11 s on 16 vCPUs (AMD EPYC).", "Together these used 16 vCPU-minutes."]}}